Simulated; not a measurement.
{"formula": "Ca6Au5Ga", "space_group": "Immm", "property": "electric field gradients and quadrupole couplings", "method": {"name": "r²SCAN", "program": "dft", "known_error": "In our tests on 74 crystals, 83 quadrupole couplings of various elements lay typically 10% from the measured ones, and within 25% four times in five, though small ones can be far off."}, "notes": ["Spin–orbit coupling is left out, which can move the gradients at and beside Au. In our tests it moved some heavy elements' by next to nothing, and Bi's in Bi₂Se₃ by over half."], "caution": "Some of these results are doubtful; see the notes after them.", "structure": {"cell": {"a": 5.095, "b": 7.231, "c": 15.357}, "sites": [["Ca", "4g", 0, 0.2482, 0], ["Ca", "8l", 0, 0.2503, 0.3321], ["Au", "2b", 0, 0.5, 0.5], ["Au", "4i", 0, 0, 0.1667], ["Au", "4j", 0.5, 0, 0.3376], ["Ga", "2c", 0.5, 0.5, 0]], "relaxed_in": "r²SCAN", "starting_structure": "a calculated one from the Alexandria database"}, "values": {"sites": null}, "ground_state": {"method": "r²SCAN", "program": "dft", "energy_above_hull_meV_per_atom": 46, "magnetic_order": "none"}, "notes_on_the_results": {"notes": ["The gradients are for atoms at rest. Vzz is the tensor's principal value of largest size, in 10²¹ V/m², and η its asymmetry. C_Q is the size of eQVzz/h, for ¹⁹⁷Au, which has spin 3/2 and Q = +547 mb (Stone, IAEA, INDC(NDS)-0833, 2021). A site's number counts its element's sites in the structure's order. None is given as a value, since a gradient at Au didn't settle.", "At Au1, Vzz = −10.6 along b and η = 0.59, so ¹⁹⁷Au has C_Q = 140 MHz and its NQR line at 74.2 MHz. A coarser mesh of k-points changes it by 10%.", "The gradient at Au2 didn't settle, since its Vzz of about +1.96 changes by 0.77 on a coarser mesh of k-points.", "At Au3, Vzz = +5.75 along b and η = 0.02, so ¹⁹⁷Au has C_Q = 76.0 MHz and its NQR line at 38.0 MHz. A coarser mesh of k-points changes it by 11%.", "By Löwdin's projections, Au1's d orbitals hold 9.70 electrons, and dxy + dx²−y² − (dxz + dyz)/2 − dz² is +0.01, with z along the axis of Vzz; Au3's d orbitals hold 9.69 electrons, and dxy + dx²−y² − (dxz + dyz)/2 − dz² is 0.00, with z along the axis of Vzz. These counts move charge from anions to cations, so they compare only between sites with like neighbours, and to about 0.03 electron. A positive imbalance makes Vzz more positive, but uneven p orbitals, which aren't counted, often outweigh it.", "Vzz at other sites: Ca1 −0.21, Ca2 −0.40, Ga +2.08.", "At another element's site that isn't called unsure, a coarser mesh of k-points may change the gradient by up to a quarter, or by 0.04 × 10²¹ V/m² where it is small.", "The remaining notes are on the crystal's structure and ground state.", "The crystal's relaxation began in space group C2/m with 12 atoms in the primitive cell, and ended within 0.03 Å of the higher symmetry of space group Immm."]}, "run_times": {"this_property": ["r²SCAN single point with electric field gradients, 2 runs (12 atoms, 800 eV cutoff): 40 s (320 k-points) and 76 s (648 k-points) on 16 vCPUs (AMD EPYC).", "r²SCAN single point (12 atoms, 320 k-points): 19 s on 16 vCPUs (AMD EPYC).", "Together these used 36 vCPU-minutes."]}}